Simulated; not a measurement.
{"formula": "In5Ga2Sn", "space_group": "P-1", "property": "optical response and colour of a metal", "method": {"name": "r²SCAN", "program": "dft", "known_error": "In our tests on 21 metals, its reflectance near 633 nm missed the measured one by 4 percentage points in the median, but by 19 to 28 in copper, TiN and AuAl₂, and in an earlier test by 38 in VN."}, "notes": ["The spectrum is that of independent particles, without local fields or spin–orbit coupling. The free electrons' damping isn't calculated, but taken as 0.1 eV. The transitions between bands are smeared by 0.1 eV, and their lifetimes, which would smooth peaks and dips, are left out.", "A reflectance is a flat surface's at normal incidence, and the colour is that of its mirror reflection in daylight. They and ε are means over polarisations. The film is free-standing and has that mean ε, and the sunlight is AM1.5G. The sphere is far smaller than the wavelength, and a value for a range is a mean over photon energy.", "The lowest plasmon is taken as the first energy at which ε₁ rises through zero with an ε₂ under 2, or under 5 if that zero is sharp. The strongest peak of energy loss can lie far higher. Over 8 eV ε₁ often grazes zero, so the plasmon can be many eV wide, and another zero could have counted. Its energy hasn't been tested against measurement.", "The remaining notes are on the crystal's structure and ground state.", "r²SCAN puts grey tin, the reference for Sn, about 0.1 eV per atom too far below white tin, the metal (against the real difference in Mehl et al., arXiv:2010.07168). So a metal's formation energy can be about 0.1 eV too high for each Sn atom, as our fit to measured intermetallics also finds, with a wide scatter. That changes its energy above the hull only where elemental Sn is a competing phase."], "values": {"unscreened_plasma_energy_of_free_electrons_eV": 7.8, "least_unscreened_plasma_energy_over_polarisations_eV": 7.22, "polarisation_of_plasmon_and_onset": "in the direction in which the crystal conducts best", "lowest_plasmon_eV": 11.92, "interband_onset_eV": null, "reflectance_percent": {"450 nm": 87, "550 nm": 86, "633 nm": 84, "650 nm": 84}, "permittivity_at_633_nm": {"ε1": -37, "ε2": 26}, "interband_ε2": {"0.5 eV": 184, "0.75 eV": 92, "1 eV": 53, "1.25 eV": 43, "1.5 eV": 36, "2 eV": 24, "3 eV": 6.4, "5 eV": 1.4}, "plasmonic_quality_−ε1/ε2_at_633_nm": 1.4, "colour_CIELAB": {"L*": 94, "a*": -1, "b*": -1, "C*": 1}, "sunlight_absorbed_by_an_opaque_piece_percent": 14, "daylight_through_a_10_nm_film_percent": 12, "width_of_hyperbolic_range_eV": 0.0, "absorption_of_a_small_sphere_in_water_um2_per_um3": {"400 to 700 nm": 4.7, "700 to 1350 nm": 1.5}, "mean_interband_ε2_from_800_to_2500_nm": 71}, "structure": {"cell": {"a": 4.193, "b": 6.403, "c": 7.831, "alpha": 97.32, "beta": 92.98, "gamma": 106.07}, "sites": [["In", "1a", 0, 0, 0], ["In", "2i", 0.5289, 0.1202, 0.7265], ["In", "2i", 0.545, 0.3952, 0.281], ["Ga", "2i", -0.0268, 0.7856, 0.5184], ["Sn", "1c", 0, 0.5, 0]], "relaxed_in": "r²SCAN", "starting_structure": "a calculated one from the Alexandria database"}, "ground_state": {"method": "r²SCAN", "program": "dft", "energy_above_hull_meV_per_atom": 74, "magnetic_order": "none"}, "notes_on_the_results": {"notes": ["The free electrons' plasma energy is 7.80 eV (8.2 at 52° from c, 7.9 at 30° from a and 7.2 at 38° from c). The plasmon is given for light polarised in the direction in which the crystal conducts best. With the transitions between bands, the lowest plasmon lies at 11.92 eV, where that polarisation's ε₁ rises through zero and ε₂, with the free electrons' part, is 0.13.", "For light polarised in the direction in which the crystal conducts best, the ε₂ of the transitions between bands is already over 1 at 0.3 eV, the lowest energy that is looked at, so no onset is given. A clear window, in which it stays under 1 just above the plasmon, is looked for only where the plasmon lies under 5 eV.", "At 633 nm, depending on the polarisation, the reflectance runs from 81 to 86%, a contrast of 4 points by the unrounded values.", "The absorption of a small sphere of it in water has no strong, clear peak between 0.5 and 5 eV, but rises to 100 μm² per μm³ by 5 eV. The sphere's plasmon needs ε₁ near −3.5 and a small ε₂."]}, "run_times": {"this_property": ["r²SCAN single point with independent-particle optics (8 atoms, 324 k-points, 162-point k-mesh for the optics, 111 bands, k·p interpolation between the k-points): 54 s on 16 vCPUs (AMD EPYC)."]}}